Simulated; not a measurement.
{"formula": "K2Mo2O5(C2O4)2·2H2O", "space_group": "P2_1/c", "property": "magnetic ground state among collinear orders", "method": {"name": "r²SCAN+U+rVV10 (U = 2.7 eV on Mo)", "program": "dft", "known_error": "On oxides and halides with a U in our tests, it told rightly whether a magnet has a net moment or is an antiferromagnet in 158 of 184, missed measured ordered moments by 0.3 μB on average, and gave an order to 10 of 11 that really have none. Its competing phases and elements may have used any of our builds. Put on one zero, their energies agreed within 0.13 meV per atom in nine of ten, but about one magnetic run in fifty ended in another state."}, "notes": ["In our tests on oxides, the gap in r²SCAN with a U missed measured ones by 0.5 eV on average, and was about as often too wide as too narrow."], "structure": {"cell": {"a": 7.388, "b": 14.159, "c": 6.459, "beta": 93.45}, "sites": [["K", "4e", 0.1889, 0.1365, 0.3526], ["Mo", "4e", 0.1029, 0.6083, 0.6274], ["H", "4e", 0.2606, 0.68, 0.2641], ["H", "4e", 0.2799, 0.5664, 0.2543], ["C", "4e", 0.4694, 0.6779, 0.7653], ["C", "4e", 0.4927, 0.5694, 0.754], ["O", "2a", 0, 0, 0], ["O", "4e", 0.0401, 0.198, 0.9515], ["O", "4e", 0.0621, 0.5878, 0.8794], ["O", "4e", 0.213, 0.6199, 0.3129], ["O", "4e", 0.3096, 0.7061, 0.6948], ["O", "4e", 0.3547, 0.5263, 0.6722], ["O", "4e", 0.3641, 0.0341, 0.6758], ["O", "4e", 0.4108, 0.2298, 0.6647]], "relaxed_in": "r²SCAN+U+rVV10 (U = 2.7 eV on Mo)", "starting_structure": "a measured one from the Crystallography Open Database"}, "values": {"magnetic_order": "none", "kind_of_order_is_decided_in_this_method": true, "net_moment_μB_per_formula_unit": 0.0}, "ground_state": {"method": "r²SCAN+U+rVV10", "program": "dft", "energy_above_hull_meV_per_atom": 94}, "notes_on_the_results": {"notes": ["No moments survive from a start with parallel spins."]}}